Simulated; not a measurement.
{"formula": "Rb2GeCl2F4", "space_group": "C2/m", "property": "electric field gradients and quadrupole couplings", "method": {"name": "r²SCAN", "program": "dft", "known_error": "In our tests on 74 crystals, 83 quadrupole couplings of various elements lay typically 10% from the measured ones, and within 25% four times in five, though small ones can be far off."}, "notes": ["The gradients are for atoms at rest. Vzz is the tensor's principal value of largest size. A coupling is the size of eQVzz/h, for the isotope's tabulated quadrupole moment Q (Stone, IAEA, INDC(NDS)-0833, 2021).", "The remaining notes are on the crystal's structure and ground state.", "The gap of a halide in r²SCAN is typically 25 to 35% too narrow, by our tests."], "structure": {"cell": {"a": 11.847, "b": 6.133, "c": 5.125, "beta": 93}, "sites": [["Rb", "4i", 0.3603, 0, 0.3488], ["Ge", "2a", 0, 0, 0], ["Cl", "4i", 0.1783, 0, 0.8326], ["F", "8j", 0.0461, 0.2106, 0.2262]], "relaxed_in": "r²SCAN", "starting_structure": "a calculated one from the Alexandria database"}, "values": {"sites": {"Rb": {"Vzz_1e21_V_per_m2": -3.71, "asymmetry": 0.43, "isotope": "87Rb", "quadrupole_coupling_size_MHz": 12.0, "highest_NQR_line_MHz": 6.17}, "Ge": {"Vzz_1e21_V_per_m2": 6.97, "asymmetry": 0.17, "isotope": "73Ge", "quadrupole_coupling_size_MHz": 33.0, "highest_NQR_line_MHz": 5.49}, "Cl": {"Vzz_1e21_V_per_m2": 16.2, "asymmetry": 0.04, "Vzz_axis": "towards a neighbouring Ge", "isotope": "35Cl", "quadrupole_coupling_size_MHz": 32.1, "highest_NQR_line_MHz": 16.1}, "F": {"Vzz_1e21_V_per_m2": 15.1, "asymmetry": 0.08}}}, "ground_state": {"method": "r²SCAN", "program": "dft", "energy_above_hull_meV_per_atom": 54, "magnetic_order": "none"}, "notes_on_the_results": {"notes": ["By Löwdin's projections, Cl's p orbital along the axis of Vzz holds 1.65 electrons, and the two across it 1.95 each on average. These counts move charge from anions to cations, so they compare only between sites with like neighbours, and to about 0.03 electron. In our tests such counts followed large changes of a gradient, but not always those of about 10%."]}, "run_times": {"this_property": ["r²SCAN single point with electric field gradients (9 atoms, 243 k-points): 16 s on 4 vCPUs (Intel Xeon).", "r²SCAN single point (9 atoms, 243 k-points): 26 s on 4 vCPUs (Intel Xeon).", "Together these used 2.8 vCPU-minutes."]}}